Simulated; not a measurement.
{"formula": "Tl4SnTe3", "space_group": "I4/mcm", "property": "lattice thermal conductivity", "of": {"temperature_K": 300}, "method": {"name": "harmonic phonons by finite displacements in r²SCAN+rVV10", "program": "Our DFT code for the forces and phonopy 4.13 for the interpolation, with our own scripts for the force constants and sums", "known_error": "In our tests of r²SCAN, 11 of 136 crystals with a measured structure had an imaginary mode, and in 7 crystals whose lowest mode was at 20i to 73i cm⁻¹, VASP's lay within 9 cm⁻¹ of it."}, "notes": ["Wavevectors q are in the reciprocal axes of the conventional cell.", "The vibrations are calculated without spin–orbit coupling, which can shift them with such heavy atoms.", "The remaining notes are on the crystal's structure and ground state.", "The ground state's two gaps alone don't show whether spin–orbit coupling has inverted the bands.", "With spin–orbit coupling a gap in r²SCAN+rVV10 is usually too narrow, unless the bands are inverted, so it needn't be nearer the real one than the gap without."], "caution": "Some of these results are doubtful; see the notes after them.", "structure": {"cell": {"a": 8.823, "c": 13.042}, "sites": [["Tl", "16l", 0.1456, 0.6456, 0.1608], ["Sn", "4c", 0, 0, 0], ["Te", "4a", 0, 0, 0.25], ["Te", "8h", 0.3341, 0.8341, 0]], "relaxed_in": "r²SCAN+rVV10", "starting_structure": "a calculated one from the Materials Project"}, "values": {"conductivity_W_per_m_K": null}, "ground_state": {"method": "r²SCAN+rVV10", "program": "our DFT code", "energy_above_hull_meV_per_atom": 5, "magnetic_order": "none"}, "notes_on_the_results": {"notes": ["No conductivity was calculated, since the Boltzmann equation needs every phonon to be real.", "With so small a gap the electrons are smeared by 0.15 eV, as a metal's are, which can put some of them across it.", "There are imaginary modes at 3 of the 4 wavevectors that were calculated. The lowest calculated mode is 77i cm⁻¹ at the zone-boundary point q = (0, 0, 1). It has 55% of its kinetic energy on Te and 45% on Sn, and moves the atoms mostly along c. So the crystal would distort at 0 K, unless zero-point motion prevents it. Heat can make such a structure stable, which harmonic phonons can't show.", "The remaining notes are on the crystal's structure and ground state.", "The crystal lies 5 meV per atom above another structure of this formula, one from our own calculations in space group Cc.", "In r²SCAN+rVV10, a gap as narrow as this crystal's is often half the real one, or less."]}, "run_times": {"this_property": ["Our DFT code, r²SCAN+rVV10 single point, 36 runs: from 16 s (16 atoms, 128 k-points) to 1.7 min (32 atoms, 64 k-points) on 16 vCPUs, summing to 38 min.", "phonopy, phonon spectrum and thermal properties from given force constants (16 atoms): 2 s on 4 vCPUs (Intel Xeon).", "phonopy, phonon density of states from given force constants (16 atoms): 1 s on 4 vCPUs (Intel Xeon).", "Together these used 10 vCPU-hours."]}}